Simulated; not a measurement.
{"formula": "Ba2Pt4Zn3Ga", "space_group": "P-4m2", "property": "optical response and colour of a metal", "method": {"name": "r²SCAN", "program": "dft", "known_error": "In our tests on 21 metals, its reflectance near 633 nm missed the measured one by 4 percentage points in the median, but by 19 to 28 in copper, TiN and AuAl₂, and in an earlier test by 38 in VN."}, "notes": ["The spectrum is that of independent particles, without local fields or spin–orbit coupling. The free electrons' damping isn't calculated, but taken as 0.1 eV. The transitions between bands are smeared by 0.1 eV, and their lifetimes, which would smooth peaks and dips, are left out.", "A reflectance is a flat surface's at normal incidence, and the colour is that of its mirror reflection in daylight. They and ε are means over polarisations. The film is free-standing and has that mean ε, and the sunlight is AM1.5G. The sphere is far smaller than the wavelength, and a value for a range is a mean over photon energy. The dip is the lowest clear local minimum from 390 to 750 nm, and its place is only rough.", "The lowest plasmon is taken as the first energy at which ε₁ rises through zero with an ε₂ under 2, or under 5 if that zero is sharp. The strongest peak of energy loss can lie far higher. Over 8 eV ε₁ often grazes zero, so the plasmon can be many eV wide, and another zero could have counted. Its energy hasn't been tested against measurement."], "structure": {"cell": {"a": 4.433, "c": 10.526}, "sites": [["Ba", "2g", 0, 0.5, 0.2427], ["Pt", "1a", 0, 0, 0], ["Pt", "1b", 0.5, 0.5, 0], ["Pt", "2g", 0, 0.5, 0.6236], ["Zn", "1c", 0.5, 0.5, 0.5], ["Zn", "2g", 0, 0.5, 0.8738], ["Ga", "1d", 0, 0, 0.5]], "relaxed_in": "r²SCAN", "starting_structure": "a calculated one from the Alexandria database"}, "values": {"unscreened_plasma_energy_of_free_electrons_eV": 4.09, "least_unscreened_plasma_energy_over_polarisations_eV": 2.65, "polarisation_of_plasmon_and_onset": "across c", "lowest_plasmon_eV": 11.28, "interband_onset_eV": null, "reflectance_percent": {"450 nm": 45, "550 nm": 57, "633 nm": 63, "650 nm": 64}, "permittivity_at_633_nm": {"ε1": -8.9, "ε2": 16}, "dip_in_reflectance": {"wavelength_nm": 480, "reflectance_percent": 43}, "interband_ε2": {"0.5 eV": 50, "0.75 eV": 31, "1 eV": 31, "1.25 eV": 26, "1.5 eV": 28, "2 eV": 15, "3 eV": 11, "5 eV": 4.7}, "plasmonic_quality_−ε1/ε2_at_633_nm": 0.55, "colour_CIELAB": {"L*": 80, "a*": 4, "b*": 12, "C*": 13}, "sunlight_absorbed_by_an_opaque_piece_percent": 39, "daylight_through_a_10_nm_film_percent": 35, "width_of_hyperbolic_range_eV": 0.0, "absorption_of_a_small_sphere_in_water_um2_per_um3": {"400 to 700 nm": 22, "700 to 1350 nm": 5.3}, "mean_interband_ε2_from_800_to_2500_nm": 31}, "ground_state": {"method": "r²SCAN", "program": "dft", "energy_above_hull_meV_per_atom": 45, "magnetic_order": "none"}, "notes_on_the_results": {"notes": ["The free electrons' plasma energy is 4.09 eV (4.7 across c and 2.7 along c). The plasmon is given for light polarised across c, where the crystal conducts best. That polarisation's ε₁ first rises through zero at 6.24 eV, but with an ε₂ of 2.7 that is too damped to count as a plasmon. With such a loss a zero counts only if its width is under a fifth of its energy, and this one's width is 1.90 eV. The lowest zero that is sharp, or has little loss, is the plasmon at 11.28 eV.", "For light polarised across c, the ε₂ of the transitions between bands is already over 1 at 0.3 eV, the lowest energy that is looked at, so no onset is given. A clear window, in which it stays under 1 just above the plasmon, is looked for only where the plasmon lies under 5 eV.", "At 633 nm, depending on the polarisation, it reflects 61% across c and 68% along c, a contrast of 7 points.", "The absorption of a small sphere of it in water has no strong, clear peak between 0.5 and 5 eV, but rises to 105 μm² per μm³ by 5 eV. The sphere's plasmon needs ε₁ near −3.5 and a small ε₂.", "From 3.28 eV to 4.49 eV, ε₁ is negative for one polarisation and positive for another, and that is the widest of several such stretches. But to count as hyperbolic it has to be larger in size than ε₂ in both, and no such range is 0.05 eV wide. Within that stretch it comes nearest at 4.13 eV, where ε is −2.2 + 6.7i across c and 2.4 + 7.1i along c."]}, "run_times": {"this_property": ["r²SCAN single point with independent-particle optics (10 atoms, 294 k-points, 147-point k-mesh for the optics, 163 bands, k·p interpolation between the k-points): 89 s on 4 vCPUs (AMD EPYC)."]}}